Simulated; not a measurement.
{"formula": "Sr3Au2Zn3", "space_group": "Cmcm", "property": "orbital make-up of the electronic states", "method": {"name": "r²SCAN, with Löwdin's projections of the states", "program": "our DFT code", "known_error": "In our tests on 61 crystals, our DFT code and VASP agreed within 0.05 eV on a centre and 1 point on a share nine times in ten, but another choice of orbitals often changes a share by 10 to 60% of itself, and typically moves a centre by 0.1 eV, or by 0.3 for an early metal's d and 0.7 for a metal's p."}, "notes": ["Our DFT code projects the states on free atoms' orbitals, made orthogonal by Löwdin's method, and our own script averages over energy, so counts and shares are approximate.", "A shell's centre is the mean energy of the middle 80% of its filled states, over all its element's atoms, and its marks are the means around their 10% and 90% points. Its count includes its share of the bonds, so a formally empty shell has one too.", "In our tests against measurement (in arXiv:1505.05245 and arXiv:2007.11150), r²SCAN put the d states of Zn and Cd 1.6 to 3.2 eV too high.", "Energies are from the Fermi level, and states are counted down to −12 eV, or −17 for Zn 3d. A shell may have gaps between its marks, so its centre is a mean and needn't be a level. Weight in a distant band can pull a mark far out, and the centre too.", "Densities of states are of both spins, and are converged to about 5%, except beside narrow peaks and in dips. Those at the Fermi level are averaged over about 0.1 eV, so beside a steep edge they take in its tail.", "The empty d shell of Sr is projected on for the shares, and not for the counts.", "The d shell of Sr is wide enough to take in part of the neighbours' states, so its weight at the Fermi level can be too high.", "These states are calculated without spin–orbit coupling, which would split Au 5d."], "caution": "Some of these results are doubtful; see the notes after them.", "structure": {"cell": {"a": 4.462, "b": 11.554, "c": 16.575}, "sites": [["Sr", "4c", 0, 0.081, 0.25], ["Sr", "8f", 0, 0.3644, 0.0914], ["Au", "8f", 0, 0.3405, 0.6165], ["Zn", "4c", 0, 0.789, 0.25], ["Zn", "8f", 0, 0.0797, 0.0532]], "relaxed_in": "r²SCAN", "starting_structure": "a calculated one from the Alexandria database"}, "values": {"filled_shells": {"Au 5d": {"electrons_per_atom": 9.8, "centre_eV": -4.81, "lower_mark_eV": -5.7, "upper_mark_eV": -4.3}, "Zn 3d": {"electrons_per_atom": 10.0, "centre_eV": -7.5, "lower_mark_eV": -7.8, "upper_mark_eV": -7.2}}, "states_at_the_fermi_level_per_eV_per_atom": 0.62, "mean_states_per_eV_per_atom_in_ranges_from_the_fermi_level": {"−1.5 to 0 eV": 0.39, "−0.3 to 0 eV": 0.51, "0 to 0.3 eV": 0.62, "0 to 1.5 eV": 0.68}, "shares_at_the_fermi_level_percent": {"Sr 4d": 46, "Au 5d": 2, "the rest": 52}, "states_at_the_fermi_level_per_eV_per_atom_of_its_element": {"Sr 4d": 0.76, "Au 5d": 0.055, "Zn 3d": 0.005}}, "ground_state": {"method": "r²SCAN", "program": "our DFT code", "energy_above_hull_meV_per_atom": 22, "magnetic_order": "none"}, "notes_on_the_results": {"notes": ["Within 1.5 eV of the Fermi level the density of states, per eV and atom and averaged over about 0.1 eV, is highest (0.76) at +0.55 eV. Within 1.5 eV of the Fermi level it is lowest (0.21) at the lower end of that range.", "The rest of the states lies in shells that aren't named, such as most elements' outer s, or in no orbital, as between the atoms. At the Fermi level it is so large that the named shells are a poor description. Most metals' empty p shells aren't projected on, so their neighbours' counts and shares take in part of that weight."]}, "run_times": {"this_property": ["Our DFT code, r²SCAN single point with density of states, 2 runs (16 atoms, 243 k-points, 1,024-point k-mesh for the density of states): 84 to 89 s each on 16 vCPUs (AMD EPYC).", "Of these, the runs added for the analysis of the shells (methods run: r²SCAN) used 24 vCPU-minutes.", "Of these, the runs added for the analysis of the Fermi level (methods run: r²SCAN) used 22 vCPU-minutes.", "A calculation may also rest on runs that weren't added for it."]}}